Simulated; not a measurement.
{"formula": "La4Sc", "space_group": "R-3m", "property": "magnetic ground state among collinear orders", "method": {"name": "r²SCAN", "program": "dft", "known_error": "On metals with no moment on V to Ni or in an f shell in our tests, it told rightly whether a magnet has a net moment or is an antiferromagnet in 4 of 7, gave moments to 7 of 18 that have no magnetic order, and made weak magnets' moments several times too large. Its competing phases and elements may have used any of our builds. Put on one zero, their energies agreed within 0.13 meV per atom in nine of ten, but about one magnetic run in fifty ended in another state."}, "notes": ["The moments are spins alone, and a site's is that within a sphere whose radius is about 0.4 of its atom's shortest bond.", "A label such as La2 counts that element's sites, in the structure's order.", "r²SCAN can give a metal moments that are too large, or that the real one lacks, and can choose the wrong order."], "caution": "Some of these results are doubtful; see the notes after them.", "structure": {"cell": {"a": 3.699, "c": 44.699}, "sites": [["La", "6c", 0, 0, 0.2016], ["La", "6c", 0, 0, 0.3959], ["Sc", "3a", 0, 0, 0]], "relaxed_in": "r²SCAN", "starting_structure": "a calculated one from the Alexandria database"}, "values": {"magnetic_order": "antiferromagnetic", "kind_of_order_is_decided_in_this_method": true, "net_moment_μB_per_formula_unit": 0.0, "site_moments_μB": {"La2": [0.04, -0.04], "Sc": [0.55, -0.55]}, "list_of_orders": [{"order": "the ground state's order (spins opposed in 2/3 of the Sc–Sc pairs at 3.70 Å and 1/3 at 15.07 Å)", "energy_meV_per_magnetic_atom": -30}, {"order": "parallel spins", "energy_meV_per_magnetic_atom": 0}, {"order": "spins opposed in 2/3 of the Sc–Sc pairs at 3.70 Å and 2/3 at 15.07 Å (0.3 μB on Sc)", "energy_meV_per_magnetic_atom": 10.1}, {"order": "no moments", "energy_meV_per_magnetic_atom": 99}]}, "ground_state": {"method": "r²SCAN", "program": "dft", "energy_above_hull_meV_per_atom": 38}, "notes_on_the_results": {"notes": ["By their coarse meshes of k-points, the list's energies can be several meV off.", "Another structure of this formula, one from Alexandria in space group I4/mmm, lies 15 meV per atom below the crystal.", "Spins are opposed in 2/3 of the Sc–Sc pairs at 3.70 Å. The spins form alternating (101) layers, 3.2 Å apart.", "This is the lowest state found from seven collinear starts. The list's distances and energies, per Sc, are from rougher runs with fewer k-points, on the structure relaxed from parallel spins. With the two compared states relaxed and with the full k-points, this state lies 33 meV per Sc below parallel spins.", "In its magnetic order, a distortion strains the crystal by up to 0.8%, which is averaged out in the structure that is given."]}}